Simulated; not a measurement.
{"formula": "Sr3La4O9", "space_group": "Cc", "property": "surface energy and band edges", "of": {"face": "(2 0 1)", "terminations": ["O, with O at 0.30 Å, La at 0.45 Å and La at 0.72 Å beneath it as cut", "O, with Sr at 0.64 Å beneath it as cut"]}, "method": {"name": "r²SCAN on a slab", "program": "dft"}, "notes": ["The cut isn't flat, but goes round some atoms.", "The slab's two sides differ, so its energy and stress are their means, and any pair of numbers is in the order of the terminations.", "The slab is bare and stoichiometric. A learned potential (PET-OMat) chose its cut and starting positions, from which r²SCAN relaxed it, with its middle held.", "The remaining notes are on the crystal's structure and ground state.", "The gap in r²SCAN is typically 20 to 30% too narrow, by our tests."], "caution": "Some of these results are doubtful; see the notes after them.", "values": {"mean_surface_energy_J_per_m2": null, "ionisation_energy_eV": null, "electron_affinity_eV": null}, "structure": {"cell": {"a": 11.781, "b": 7.293, "c": 13.427, "beta": 115.21}, "sites": [["Sr", "4a", 0, 0.0652, 0], ["Sr", "4a", 0.0964, 0.1603, 0.276], ["Sr", "4a", 0.1809, 0.4188, 0.9453], ["La", "4a", 0.0961, 0.3593, 0.6592], ["La", "4a", 0.3056, 0.1249, 0.5674], ["La", "4a", 0.3541, 0.3124, 0.225], ["La", "4a", 0.376, 0.1292, 0.863], ["O", "4a", 0.0643, 0.1377, 0.847], ["O", "4a", 0.0927, 0.2656, 0.4725], ["O", "4a", 0.1281, 0.3467, 0.1071], ["O", "4a", 0.1983, 0.0576, 0.682], ["O", "4a", 0.2924, 0.4299, 0.8196], ["O", "4a", 0.3316, 0.1756, 0.3971], ["O", "4a", 0.3696, 0.1863, 0.0443], ["O", "4a", 0.3823, 0.4195, 0.622], ["O", "4a", 0.481, 0.0244, 0.7516]], "relaxed_in": "r²SCAN", "starting_structure": "a calculated one from the Materials Project", "slab": {"atoms": 160, "thickness_A": 21.3, "surface_cell": {"a": 7.29, "b": 17.2, "gamma": 102.2}}}, "ground_state": {"method": "r²SCAN", "program": "dft", "energy_above_hull_meV_per_atom": 38, "magnetic_order": "none"}, "notes_on_the_results": {"notes": ["More than 3.5 Å below the face, neighbouring atoms move 0.5 Å against each other as the slab relaxes, so it may no longer be a piece of this crystal. So its figures are unreliable, and none is given as a value.", "The cut breaks 10.6 La–O (2.33 to 3.17 Å) and 10.6 Sr–O (2.51 to 2.80 Å) bonds per nm², besides 0.8 Sr–O (3.34 Å) contacts, for the two new faces together."], "on_the_method": {"known_error": "None applies, since it gives no value."}}, "run_times": {"this_property": ["The learned potential PET-OMat, first guess at the structure, which DFT may not use (32 atoms): 9 s on 4 vCPUs (AMD EPYC).", "The learned potential PET-OMat, screening and relaxations of candidate slabs, 6 runs: from 64 s (at most 128 atoms, 1 face) to 8.4 min (at most 128 atoms, 17 faces) on 16 vCPUs, summing to 21 min.", "r²SCAN single point, 31 runs: from 17 s (64 atoms, 12 k-points) to 13 min (128 atoms, 40 k-points, cell with vacuum) on 16 vCPUs, summing to 2.1 h.", "r²SCAN single point, 5 runs (32 atoms): from 23 s (24 k-points) to 71 s (30 k-points) on 4 vCPUs, summing to 3.0 min.", "r²SCAN single point, 3 runs (cell with vacuum): from 8.9 min (128 atoms, 40 k-points) to 17 min (192 atoms, 24 k-points) on 32 vCPUs (Intel Xeon), summing to 42 min.", "r²SCAN relaxation in a fixed cell, 6 runs (cell with vacuum): from 82 s (96 atoms, 3 k-points, 7 steps) to 5.7 min (160 atoms, 3 k-points, 8 steps) on 16 vCPUs (Intel Xeon), summing to 21 min.", "r²SCAN single point with band energies, 3 runs (bands at 17 k-points, cell with vacuum): from 9.2 min (160 atoms, 6 k-points) to 12 min (128 atoms, 15 k-points) on 16 vCPUs (Intel Xeon), summing to 32 min.", "r²SCAN single point with band energies (32 atoms, 15 k-points, bands at 1 k-point): 20 s on 4 vCPUs (Intel Xeon).", "HSE06 single point with band energies (32 atoms, 15 k-points, bands at 1 k-point): 32 s on 16 vCPUs (Intel Xeon).", "HSE06 single point, 2 runs (cell with vacuum): 3.6 min (96 atoms, 2 k-points) and 4.8 min (64 atoms, 6 k-points) on 16 vCPUs (Intel Xeon).", "Together these used 78 vCPU-hours.", "These runs were for 11 cuts of its faces together."]}}